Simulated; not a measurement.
{"formula": "Ti2Sn(PO4)3", "space_group": "R-3c", "property": "band gap", "method": {"name": "HSE06, without phonons or spin–orbit coupling, but for the values that name the coupling", "program": "dft", "known_error": "In our tests on seven magnetic oxides of Ti or V, HSE06's gap was 0.9 to 2.2 eV wider than the measured one."}, "notes": ["Those differ slightly, which adds to the error of any difference between the runs, and can by itself fail a check.", "The least direct gap is taken within one spin.", "HSE06 can hold up moments and open a false gap in a compound that is really a metal, as many with one d electron or a mixed valence are.", "That is with the moments along c, and is only an estimate, since a magnet's band edges may be other states in the two methods.", "Coordinates of k are in the reciprocal axes of the conventional cell.", "The remaining notes are on the crystal's structure and ground state.", "r²SCAN+U can choose the wrong magnetic order, or give one to a crystal that really has none.", "A U can give moments to a compound with one d electron that really has none, as it does the metal SrVO₃, and VO₂, whose ions really pair."], "caution": "The crystal's structure or ground state is in some doubt; see the notes after the results.", "structure": {"cell": {"a": 8.596, "c": 22.45}, "sites": [["Ti", "12c", 0, 0, 0.149], ["Sn", "6b", 0, 0, 0], ["P", "18e", 0.2893, 0, 0.25], ["O", "36f", 0.0237, 0.2028, 0.1938], ["O", "36f", 0.0245, 0.19, 0.9112]], "relaxed_in": "r²SCAN+U (U = 1.4 eV on Ti)", "starting_structure": "a calculated one from the Materials Project"}, "values": {"band_gap_eV": 0.35, "gap_type": "indirect", "valence_top_at": "Γ", "conduction_bottom_at": "zone-boundary point k = (0, 0.5, 1)", "least_direct_gap_eV": 0.41, "least_direct_gap_at": "Γ", "band_gap_with_spin_orbit_eV": 0.35, "sizes_of_the_largest_moments_within_atomic_spheres_μB": {"Ti": 0.37}}, "ground_state": {"method": "r²SCAN+U", "program": "dft", "energy_above_hull_meV_per_atom": 24, "band_gap_eV": 0.16, "band_gap_with_spin_orbit_eV": 0.16, "magnetic_order": "ferromagnetic", "kind_of_order_is_decided_in_this_method": false}, "notes_on_the_results": {"notes": ["Both edges belong to the majority spin.", "Spin–orbit coupling doesn't change the gap in r²SCAN+U on this structure, and so is taken not to change HSE06's.", "The coupling changes the ground state's gap, and its direct gaps on average, by so little that the bands are taken not to be inverted by it.", "The remaining notes are on the crystal's structure and ground state.", "The magnetic order is undecided, since the lowest states are too close to rank with confidence."]}, "run_times": {"this_property": ["HSE06 single point with band energies, 2 runs (36 atoms, 16 k-points, spin-polarised): 85 s (bands at 3 k-points) and 1.7 min (bands at 7 k-points) on 16 vCPUs (AMD EPYC).", "PBEsol+U single point (36 atoms, 9 k-points, spin-polarised): 20 s on 4 vCPUs (AMD EPYC).", "PBEsol+U search for the lowest filling of the orbitals (36 atoms, 9 k-points, spin-polarised, light settings): 5.0 min on 4 vCPUs (AMD EPYC).", "PBEsol+U single point (36 atoms, 9 k-points, spin-polarised): 26 s on 4 vCPUs (AMD EPYC).", "HSE06 single point with band energies (36 atoms, 16 k-points, bands at 7 k-points, spin-polarised): 24 min on 16 vCPUs (AMD EPYC).", "Together these used 7.6 vCPU-hours."]}}